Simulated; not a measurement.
{"formula": "Bi4Ti3O12", "space_group": "Aea2", "property": "elastic stiffness", "method": {"name": "r²SCAN, from the stresses under strains of about 1% with the atoms relaxed, at 0 K", "program": "dft", "known_error": "In our tests of r²SCAN on semiconductors and insulators without moments, the bulk modulus was typically 6% from the measured one (167 crystals), and the shear modulus 4%, mostly too high (57)."}, "notes": ["The constants are the independent ones, in Voigt's notation, with x along a and y in the plane of a and b.", "The first three moduli are a polycrystal's, as Hill's means of Reuss's and Voigt's bounds, and they give the sound speeds and the Debye temperature. The hydrostatic bulk modulus is a single crystal's, in the limit of zero pressure. The minimum conductivity is Cahill's estimate of what vibrations alone would carry in the same solid fully disordered, at high temperature, and isn't the crystal's.", "An elastically stable crystal can still have unstable vibrations.", "The values leave out spin–orbit coupling.", "The remaining notes are on the crystal's structure and ground state.", "A crystal with this formula and space group has been made, but this one began from another, predicted structure, and needn't have the same arrangement of atoms.", "With spin–orbit coupling a gap in r²SCAN is usually too narrow, so it needn't be nearer the real one than the gap without."], "caution": "Some of these results are doubtful; see the notes after them.", "values": {"bulk_modulus_GPa": 76.8, "shear_modulus_GPa": 39.0, "young_modulus_GPa": 100, "poisson_ratio": 0.28, "elastically_stable": true, "elastic_constants_GPa": {"C11": 108, "C12": 59.3, "C13": 59.1, "C22": 197, "C23": 17.8, "C33": 123, "C44": 15.5, "C55": 66.1, "C66": 49.9}, "density_g_per_cm3": 7.8, "hydrostatic_bulk_modulus_GPa": 75.8, "bulk_modulus_bounds_GPa": [75.8, 77.9], "shear_modulus_bounds_GPa": [32.2, 45.8], "universal_anisotropy_index": 2.1, "bulk_over_shear_modulus": 1.97, "young_moduli_along_x_y_z_GPa": [66.6, 162, 89.8], "linear_compressibilities_along_x_y_z_per_TPa": [4.47, 3.23, 5.5], "longitudinal_sound_speed_km_per_s": 4.06, "transverse_sound_speed_km_per_s": 2.24, "mean_sound_speed_km_per_s": 2.49, "debye_temperature_K": 315, "minimum_lattice_thermal_conductivity_W_per_m_K": 0.85}, "measured": ["Measured: density 7.85 g/cm³ (orthorhombic)."], "structure": {"cell": {"a": 33.125, "b": 5.444, "c": 5.53}, "sites": [["Bi", "8b", 0.0666, 0.0441, 0], ["Bi", "8b", 0.2118, 0.5064, 0.4657], ["Ti", "4a", 0, 0, 0.5583], ["Ti", "8b", 0.1281, 0.0224, 0.5563], ["O", "8b", 0.0044, 0.2405, 0.8503], ["O", "8b", 0.0589, 0.4882, 0.1072], ["O", "8b", 0.1158, 0.2561, 0.8342], ["O", "8b", 0.1177, 0.2716, 0.3359], ["O", "8b", 0.1814, 0.018, 0.5745], ["O", "8b", 0.2499, 0.2591, 0.259]], "relaxed_in": "r²SCAN", "starting_structure": "a calculated one from the Alexandria database"}, "ground_state": {"method": "r²SCAN", "program": "dft", "energy_above_hull_meV_per_atom": 14, "magnetic_order": "none"}, "notes_on_the_results": {"notes": ["The crystal is so anisotropic that its polycrystal's shear modulus, and what follows from that, is only a rough guide.", "The remaining notes are on the crystal's structure and ground state.", "The crystal lies 14 meV per atom above another structure of this formula, one from the Materials Project in space group Pc.", "The ground state's band edges weren't searched for again with spin–orbit coupling, so its gap with that may be too wide.", "Without spin–orbit coupling, a wide gap in r²SCAN of an oxide of Bi is typically within about 10% of the measured edge of absorption."]}, "run_times": {"this_property": ["r²SCAN relaxation in a fixed cell for the elastic constants, 7 runs (38 atoms, 64 k-points): from 50 s (5 steps) to 4.8 min (12 steps) on 16 vCPUs (Intel Xeon), summing to 19 min."]}}